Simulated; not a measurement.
{"formula": "Li3Sc3ZrSe8", "space_group": "R-3m", "property": "refractive index and optical absorption", "method": {"name": "r²SCAN by independent particles, moved to HSE06's gap, without excitons, local fields, phonons or spin–orbit coupling", "program": "dft", "known_error": "In our tests on 54 crystals with direct gaps over 1.2 eV, it missed the refractive index measured below the gap by 3% on average, while Abbe numbers were about a quarter too high, and absorption near the edge was often only half the measured."}, "notes": ["The onsets share the error of HSE06's gap. In our tests on 150 semiconductors to which it gave 1 to 4 eV, HSE06 missed the measured gap by 0.3 eV on average, and was up to about 1 eV too narrow in ionic ones.", "The remaining notes are on the crystal's structure and ground state.", "The gap in r²SCAN is typically 20 to 30% too narrow, by our tests."], "caution": "Some of these results are doubtful; see the notes after them.", "structure": {"cell": {"a": 7.703, "c": 19.308}, "sites": [["Li", "9d", 0.5, 0, 0.5], ["Sc", "9e", 0.5, 0, 0], ["Zr", "3a", 0, 0, 0], ["Se", "6c", 0, 0, 0.253], ["Se", "18h", 0.1662, 0.8338, 0.0799]], "relaxed_in": "r²SCAN", "starting_structure": "a calculated one from the Alexandria database"}, "values": {"refractive_index_at_long_wavelengths": 2.73, "electronic_permittivity": 7.46, "refractive_index_at_589_nm": 3.15, "refractive_index_at_589_nm_by_polarisation": {"across c": 3.32, "along c": 2.79}, "birefringence_at_long_wavelengths": 0.274, "birefringence_at_589_nm": 0.527, "abbe_number": null, "onset_of_direct_absorption_at_1_per_μm_eV": 1.89, "onset_above_band_gap_eV": 0.23, "onset_of_direct_absorption_at_10_per_μm_eV": 2.63, "direct_absorption_at_589_nm_per_μm": 1.8, "efficiency_of_an_ideal_solar_cell_0.5_μm_thick_by_direct_absorption_percent": 22.3}, "ground_state": {"method": "r²SCAN", "program": "dft", "energy_above_hull_meV_per_atom": 4, "magnetic_order": "none"}, "notes_on_the_results": {"notes": ["Every transition is moved up by 0.46 eV, which makes the least direct gap 1.66 eV, as in HSE06. That is also its band gap.", "The transition across r²SCAN's least direct gap, at Γ, is weak: its Kane energy 2|p|²/m is 0.04 eV, as a mean over polarisations (0.06 across c and 0.00 along c). That is summed over the 2 transitions within about 0.03 eV of the lowest. The first transition at that point whose mean Kane energy is 1 eV or more lies 0.87 eV higher.", "Some polarisation reaches 1 per μm at 1.83 eV, and at 2.41 eV all of them do, a spread of 0.59 eV. By axis, it is first reached at 1.83 eV across c and 2.41 eV along c.", "Up to 9 eV, the mean ε₂, smoothed by 0.1 eV, has peaks of 11 at 3.2 eV and 9.8 at 5.3 eV.", "Light of 589 nm lies above the direct gap, so the index there is the real part of a complex one, which we haven't tested and which can change fast with the wavelength. The mean index rises by 0.5540 from 656 to 486 nm, for an Abbe number of 3.9, which doesn't count, since the crystal absorbs at or near those wavelengths.", "Sunlight (AM1.5G) offers 23.6 mA/cm² above the band gap of 1.66 eV, of which a film 500 nm thick on a mirror, with no reflection at its front, absorbs 17.8. With only the radiative loss of a perfect absorber with that gap, a film's efficiency would be 22.3%.", "Spin–orbit coupling, which is left out, narrows the least direct gap by 0.16 eV, and may move the onsets by as much. The absorption at 589 nm could then be much stronger."]}, "run_times": {"this_property": ["HSE06 single point (15 atoms, 4×4×4 k-mesh): 61 s on 16 vCPUs (Intel Xeon).", "r²SCAN single point with independent-particle optics (15 atoms, 4×4×4 k-mesh, 174 bands, k·p interpolation between the k-points): 2.0 min on 4 vCPUs (Intel Xeon).", "r²SCAN single point with independent-particle optics (15 atoms, 4×4×4 k-mesh, 1 k-point for the optics, 42 empty bands): 30 s on 4 vCPUs (Intel Xeon).", "Together these used 26 vCPU-minutes."]}}